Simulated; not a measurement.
{"formula": "La3MoO7", "space_group": "Cmcm", "property": "Bader charges", "method": {"name": "r²SCAN+U (U = 2.7 eV on Mo), with Bader's analysis of the density", "program": "our DFT code", "known_error": "In our tests on over 100 crystals, our DFT code's and VASP's mean charges of an element differed by 0.01 e in the median, and by about 0.3 e at most, in perchlorates, where our DFT code's match a calculation with all the electrons."}, "notes": ["Sites are numbered by element in the order of the structure's list, and are given only where an element's atoms differ by 0.05 e or more.", "A Bader charge is not an oxidation state: in a salt it's usually smaller, and in an alloy it also counts how the atoms share the space.", "Our own script averages the atoms' charges, and gives any maximum of the density on a bond between two like atoms of a non-metal or metalloid to those atoms.", "The remaining notes are on the crystal's structure and ground state.", "The gap in r²SCAN+U may be too narrow, but a U on Mo or W can also open a gap in a crystal that is really a metal.", "r²SCAN+U can choose the wrong magnetic order, or give one to a crystal that really has none.", "A U can give moments to a compound with one d electron that really has none, as it does the metal SrVO₃, and VO₂, whose ions really pair."], "structure": {"cell": {"a": 7.719, "b": 10.992, "c": 7.814}, "sites": [["La", "4a", 0, 0, 0], ["La", "8g", 0.2332, 0.2674, 0.25], ["Mo", "4b", 0, 0.5, 0], ["O", "4c", 0, 0.133, 0.25], ["O", "4c", 0, 0.4411, 0.25], ["O", "4c", 0, 0.871, 0.25], ["O", "16h", 0.189, 0.3812, 0.527]], "relaxed_in": "r²SCAN+U (U = 2.7 eV on Mo)", "starting_structure": "a calculated one from the Alexandria database"}, "values": {"mean_charges_e": {"La": 2.15, "Mo": 2.67, "O": -1.3}, "charges_of_unlike_sites_e": {"O1": -1.37, "O2": -1.25, "O3": -1.38, "O4": -1.28}, "mean_basin_volumes_Å3": {"La": 18.4, "Mo": 9.9, "O": 14.4}}, "ground_state": {"method": "r²SCAN+U", "program": "our DFT code", "energy_above_hull_meV_per_atom": 19, "magnetic_order": "antiferromagnetic"}, "notes_on_the_results": {"notes": ["The remaining notes are on the crystal's structure and ground state.", "The crystal lies 19 meV per atom above another structure of this formula, one from the Materials Project in space group P2_12_12_1."]}, "run_times": {"this_property": ["Our DFT code, r²SCAN+U single point with Bader charges (44 atoms, 64 k-points, spin-polarised): 2.5 min on 16 vCPUs (AMD EPYC)."]}}